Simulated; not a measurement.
{"formula": "HgS", "space_group": "F-43m", "property": "point defect", "of": {"defect": "interstitial S"}, "method": {"name": "HSE06 supercell at one k-point, with the atoms held where r²SCAN+rVV10 left them after a search in PBEsol, and corrected for its size", "program": "VASP 6.6.1, with our DFT code for the band gap and the permittivities, and pydefect 0.10.1 for the correction", "known_error": "This sort of defect wasn't checked systematically, but donors' levels deeper than 0.1 eV were 0.3 eV from measured ones on average, and anion vacancies' 0.5 eV; those tests had no host whose gap r²SCAN closes."}, "notes": ["Only the nearest neighbours are listed, so longer bonds may be left out.", "The remaining notes are on the crystal's structure and ground state.", "A real form can lie above another if it is made at high pressure or temperature. DFT can also misrank two forms, as r²SCAN puts rutile above anatase, and hcp Co above bcc."], "caution": "Some of these results are doubtful; see the notes after them.", "values": {"host_band_gap_eV": 0.39, "stable_charges": [0], "further_charges_may_be_stable": true, "transition_levels": []}, "structure": {"cell": {"a": 5.895}, "sites": [["Hg", "4a", 0, 0, 0], ["S", "4c", 0.25, 0.25, 0.25]], "relaxed_in": "r²SCAN+rVV10", "starting_structure": "a measured one from the Crystallography Open Database"}, "ground_state": {"method": "r²SCAN+rVV10", "program": "our DFT code", "energy_above_hull_meV_per_atom": 42, "magnetic_order": "none"}, "notes_on_the_results": {"notes": ["Charges from 0 to −2 were calculated, in a supercell of 54 atoms whose images lie 12.5 Å apart. There, at one mean-value k-point, away from Γ, VASP relaxed eleven defect structures with PBEsol, and then, with r²SCAN+rVV10, the best at each charge that the defect held. A relaxation stops, often at its first step in the second functional, once it is predicted to gain under 4 meV more in the first or 8 meV in the second, and that gain is counted. One that runs out of steps may have up to 50 meV left. The size correction (after Kumagai and Oba) uses a static permittivity of 18.9, from our DFT code's perturbation theory with r²SCAN. That functional gives this crystal next to no gap, so the permittivity is a rough one, from a coarse k-mesh that avoids the points of high symmetry, and with the response to a field in HSE06.", "VASP then ran HSE06 on one of the defect's structures and on the perfect cell, with the atoms held. Those are the states that were stable in r²SCAN or might become so, and the hybrid hasn't tested any other charge. The valence-band top is the perfect cell's highest level, moved by r²SCAN's step from its k-point to the true top, and the gap of 0.4 eV is HSE06's by our DFT code. Spin–orbit coupling is left out, and may narrow that gap by up to a few tenths of an eV.", "The defect is neutral at every Fermi level, with no level found in the gap. No positive state was found to be stable in the gap. No negative state was found to be stable in the gap.", "Counting from the valence-band top, the study from r²SCAN+rVV10's energies, in the same gap, has no level in the gap.", "At a charge of 0, it has 1 S at 2.10 Å and 1 Hg at 2.35 Å, and one S atom has moved 0.9 Å away from it.", "No run was made at a positive charge, since the search stops where PBEsol shows no level of the defect's own for more holes, so such a state isn't ruled out.", "In r²SCAN+rVV10 the crystal's bands meet or nearly do, so its step to the valence-band top is rough.", "The remaining notes are on the crystal's structure and ground state.", "The crystal lies 42 meV per atom above another structure of this formula, a measured one (COD 9012082) in space group P3_221.", "The ground state's bands, in r²SCAN+rVV10, touch or overlap only slightly, and that functional can close a real gap."]}, "run_times": {"this_property": ["Our DFT code, r²SCAN single point, 2 runs (2 atoms): 3 s (6×6×6 k-mesh) and 6 s (16×16×16 k-mesh) on 4 vCPUs (AMD EPYC).", "Our DFT code, r²SCAN single point with band energies, 4 runs (2 atoms): from 3 s (1,024 k-points, bands at 2 k-points) to 8 s (1,024 k-points, bands at 413 k-points) on 4 vCPUs (AMD EPYC), summing to 21 s.", "Our DFT code, HSE06 single point (2 atoms, 7×7×7 k-mesh): 6 s on 16 vCPUs (AMD EPYC).", "Our DFT code, HSE06 single point with band energies, 2 runs (2 atoms, 7×7×7 k-mesh, bands at 2 k-points): 10 to 11 s each on 16 vCPUs (AMD EPYC).", "Our DFT code, r²SCAN DFPT permittivity and Born charges with their ground state, stopped by an error (2 atoms, 6×6×6 k-mesh): 4 s on 16 vCPUs (AMD EPYC).", "Our DFT code, HSE06 DFPT permittivity and Born charges with their ground state (2 atoms, 6×6×6 k-mesh): 3.8 min on 16 vCPUs (AMD EPYC).", "Our DFT code, r²SCAN DFPT Γ-point phonons with their ground state (2 atoms, 6×6×6 k-mesh): 19 s on 4 vCPUs (AMD EPYC).", "pydefect, finite-size charge corrections, 7 runs: 2 to 3 s each on 4 vCPUs (AMD EPYC), summing to 20 s.", "Its runs, timed or not, include those on the perfect crystal, and the semilocal search for the defect's structures."]}}